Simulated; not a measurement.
{"formula": "C6N4S2Cl2", "space_group": "P2_1/c", "property": "effective masses", "method": {"name": "r²SCAN+rVV10 without spin–orbit coupling or phonons, as the bare bands' conductivity masses, averaged over each edge's carriers at 300 K", "program": "The DFT code and BoltzTraP2 26.3.1"}, "notes": ["A carrier's mass is the harmonic mean over directions.", "The distance to the next band is the least at one k-point, among the states within 0.1 eV of the edge.", "Coordinates of k are in the reciprocal axes of the conventional cell."], "caution": "Some of these results are doubtful; see the notes after them.", "structure": {"cell": {"a": 3.734, "b": 7.428, "c": 15.547, "beta": 103.65}, "sites": [["C", "4e", 0.0341, 0.0968, 0.0786], ["C", "4e", 0.1683, 0.6678, 0.5065], ["C", "4e", 0.2034, 0.5722, 0.5855], ["N", "4e", 0.0335, 0.2118, 0.1458], ["N", "4e", 0.3125, 0.668, 0.9991], ["S", "4e", 0.1957, 0.6143, 0.8962], ["Cl", "4e", 0.4428, 0.6586, 0.6838]], "relaxed_in": "r²SCAN+rVV10", "starting_structure": "a measured one from the Crystallography Open Database"}, "values": {"electron_mass_mₑ": 2.0, "electron_masses_by_direction_mₑ": {"along b": 0.77, "at 6° from the normal to the bc plane": 5.7, "at 6° from c": 23}, "electron_density_of_states_mass_mₑ": 3.4, "effective_density_of_conduction_states_at_300_K_per_cm3": 1.6e+20, "conduction_bottom_at": "zone-boundary point k = (0.5, 0, 0)", "distance_to_the_next_conduction_band_eV": 0.0, "hole_mass_mₑ": 7.4, "hole_masses_by_direction_mₑ": {"at 14° from c": 5.7, "along b": 6.1, "at 14° from the normal to the bc plane": 15}, "hole_density_of_states_mass_mₑ": 7.2, "effective_density_of_valence_states_at_300_K_per_cm3": 4.9e+20, "valence_top_at": "Γ", "distance_to_the_next_valence_band_eV": 0.0}, "ground_state": {"method": "r²SCAN+rVV10", "program": "dft", "energy_above_hull_meV_per_atom": 260, "magnetic_order": "none"}, "notes_on_the_results": {"notes": ["The remaining notes are on the crystal's structure and ground state.", "In our tests on crystals of molecules, so narrow a gap in r²SCAN+rVV10 was typically 25 to 40% narrower than HSE06's, which may itself be too narrow."], "on_the_method": {"known_error": "We have no test on crystals of molecules or on bands as narrow as its holes', whose masses depend strongly on the functional, and whose real carriers often hop as small polarons."}}, "run_times": {"this_property": ["r²SCAN+rVV10 single point with band energies, 5 runs (28 atoms, 24 k-points): from 8 s (bands at 44 k-points) to 34 s (bands at 284 k-points) on 16 vCPUs (AMD EPYC), summing to 2.1 min.", "BoltzTraP2, band interpolation and Boltzmann transport (28 atoms, 4 bands, 541 irreducible k-points): 4 s on 4 vCPUs (Intel Xeon).", "Together these used 35 vCPU-minutes."]}}